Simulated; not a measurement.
{"formula": "Ba4Sn3O10", "space_group": "I4/mmm", "property": "large polarons", "method": {"name": "r²SCAN, by Fröhlich's model and Feynman's solution of it, from the band masses, the Born charges and the vibrations at Γ", "program": "dft", "known_error": "In our tests on six simple semiconductors and halides, the electrons' coupling lay within 20% of the value that follows from measurements in five (listed by Devreese, arXiv:cond-mat/0004497) and was half of it in CuCl (whose measured phonon we took from memory), and holes, edges of d or f bands and compounds of Pb, Bi or Po weren't tested."}, "notes": ["Spin–orbit coupling is left out. Where an edge is made of the levels of Sn, other than s levels, it can change that carrier's mass severalfold, and the other values change with the mass.", "Masses are in electron masses, at the polar phonons' energy from each band edge, and α is the Fröhlich coupling. The model leaves out short-range forces, which can trap a carrier whatever its α.", "Here k is in the reciprocal vectors of the cell that is given.", "The remaining notes are on the crystal's structure and ground state.", "The gap of an oxide of Zn, Cd, In or tetravalent Sn in r²SCAN is often half the real one."], "structure": {"cell": {"a": 4.143, "c": 29.83}, "sites": [["Ba", "4e", 0, 0, 0.2969], ["Ba", "4e", 0, 0, 0.4313], ["Sn", "2a", 0, 0, 0], ["Sn", "4e", 0, 0, 0.1388], ["O", "4c", 0, 0.5, 0], ["O", "4e", 0, 0, 0.0692], ["O", "4e", 0, 0, 0.2078], ["O", "8g", 0, 0.5, 0.1379]], "relaxed_in": "r²SCAN", "starting_structure": "a calculated one from the Alexandria database"}, "values": {"electron_frohlich_coupling": 1.71, "electron_polaron_binding_meV": 98, "electron_polaron_mass_m_e": 0.5, "hole_frohlich_coupling": null, "hole_polaron_binding_meV": null, "hole_polaron_mass_m_e": null, "mean_longitudinal_polar_phonon_meV": 56}, "ground_state": {"method": "r²SCAN", "program": "dft", "energy_above_hull_meV_per_atom": 0, "magnetic_order": "none"}, "notes_on_the_results": {"notes": ["ε∞ is 4.19 and ε₀ is 17.4, and 1/ε∞ − 1/ε₀, as a mean over directions, is 0.181. The longitudinal polar modes that screen most lie between 49 and 86 meV.", "Electrons, at Γ: the conductivity mass is 0.35, and α uses ⟨√m⟩² = 0.35. Summed over the polar modes, α is 1.71, and with a mean phonon of 56 meV the length √(ħ/2mω) is 13.8 Å. The polaron is bound by 98.3 meV, and its mass is 0.50.", "Holes, at the zone-boundary point k = (0.5, 0.5, 0): the conductivity mass is 4.4, and α uses ⟨√m⟩² = 3.7, over 2 bands. Summed over the polar modes, α is 5.53, and with a mean phonon of 56 meV the length √(ħ/2mω) is 4.3 Å. The polaron is bound by 343 meV, and its mass is 29. With the band's anisotropy, the coupling adds to the polaron's mass, to first order, as α = 6.48 would in a round band. The bands' mixing, which is left out, would make the polaron heavier. By direction and band, the masses run from about 1.0 to 14 or more, so one mass stands for them only roughly. The polaron's binding and mass are unsure, since so strongly coupled a carrier may well trap itself and hop, which a large polaron's model doesn't describe. The conductivity mass and the polaron's mass are unsure, since they depend on how the band is interpolated and averaged between the calculated directions. None of these numbers for the holes counts as a value, since in some directions their band turns back short of the energy at which its mass is fitted, so that the fitted masses jump from one direction to the next, and since in r²SCAN another valley at a point near k = (0.43, 0, 0), or a flat stretch of the band, lies within 0.05 eV of their edge, and the model leaves that out.", "Each band within 0.12 eV of an edge is calculated out to 0.4 Å⁻¹ from it, and interpolated smoothly between the calculated directions. The conductivity mass is from the carriers' mean squared speed in those bands, by Boltzmann's weights. Their kT is set to two fifths of the phonons' energy, so that a parabolic band's current would be carried at that energy.", "For the coupling and the range of masses, a band is taken as a parabola in each direction, which understates α and the polaron's mass where it flattens further out. Where it doesn't reach the phonons' energy, the parabola is fitted where it comes nearest to that, and is rough. In the coupling, a split-off band counts by its Boltzmann factor at 300 K, or is left out if it's over 0.04 eV away and flat in some direction. A polaron's mass is the conductivity mass times the factor that Feynman's whole solution gives for the ellipsoid that best fits its band."]}, "run_times": {"this_property": ["r²SCAN DFPT Γ-point phonons, permittivity and Born charges with their ground state (17 atoms, 81 k-points, 200-point k-mesh for the field's response in a reduced basis): 13 min on 16 vCPUs (AMD EPYC).", "r²SCAN single point with band energies (17 atoms, 49 k-points, bands at 49 k-points): 9 s on 16 vCPUs (AMD EPYC).", "r²SCAN single point with band energies, 4 runs (17 atoms, 49 k-points): from 9 s (bands at 7 k-points) to 17 s (bands at 42 k-points) on 4 vCPUs (AMD EPYC), summing to 45 s.", "Together these used 3.5 vCPU-hours."]}}